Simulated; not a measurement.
{"formula": "Pd8Ge2As", "space_group": "Immm", "property": "optical response and colour of a metal", "method": {"name": "r²SCAN", "program": "dft", "known_error": "In our tests on 21 metals, its reflectance near 633 nm missed the measured one by 4 percentage points in the median, but by 19 to 28 in copper, TiN and AuAl₂, and in an earlier test by 38 in VN."}, "notes": ["The spectrum is that of independent particles, without local fields or spin–orbit coupling. The free electrons' damping isn't calculated, but taken as 0.1 eV. The transitions between bands are smeared by 0.1 eV, and their lifetimes, which would smooth peaks and dips, are left out.", "A reflectance is a flat surface's at normal incidence, and the colour is that of its mirror reflection in daylight. They and ε are means over polarisations. The film is free-standing and has that mean ε, and the sunlight is AM1.5G. The sphere is far smaller than the wavelength, and a value for a range is a mean over photon energy.", "The lowest plasmon is taken as the first energy at which ε₁ rises through zero with an ε₂ under 2, or under 5 if that zero is sharp."], "structure": {"cell": {"a": 4.025, "b": 7.219, "c": 11.53}, "sites": [["Pd", "4g", 0, 0.3165, 0], ["Pd", "4i", 0, 0, 0.1323], ["Pd", "8l", 0, 0.222, 0.3351], ["Ge", "4j", 0.5, 0, 0.3134], ["As", "2b", 0, 0.5, 0.5]], "relaxed_in": "r²SCAN", "starting_structure": "a calculated one from the Alexandria database"}, "values": {"unscreened_plasma_energy_of_free_electrons_eV": 3.64, "least_unscreened_plasma_energy_over_polarisations_eV": 3.37, "polarisation_of_plasmon_and_onset": "along b", "lowest_plasmon_eV": null, "interband_onset_eV": null, "reflectance_percent": {"450 nm": 53, "550 nm": 57, "633 nm": 62, "650 nm": 63}, "permittivity_at_633_nm": {"ε1": -8.0, "ε2": 20}, "interband_ε2": {"0.5 eV": 73, "0.75 eV": 53, "1 eV": 53, "1.25 eV": 37, "1.5 eV": 30, "2 eV": 19, "3 eV": 11, "5 eV": 6.5}, "plasmonic_quality_−ε1/ε2_at_633_nm": 0.4, "colour_CIELAB": {"L*": 81, "a*": 1, "b*": 5, "C*": 5}, "sunlight_absorbed_by_an_opaque_piece_percent": 38, "daylight_through_a_10_nm_film_percent": 25, "width_of_hyperbolic_range_eV": 0.0, "absorption_of_a_small_sphere_in_water_um2_per_um3": {"400 to 700 nm": 18, "700 to 1350 nm": 4.2}, "mean_interband_ε2_from_800_to_2500_nm": 48}, "ground_state": {"method": "r²SCAN", "program": "dft", "energy_above_hull_meV_per_atom": 69, "magnetic_order": "none"}, "notes_on_the_results": {"notes": ["The free electrons' plasma energy is 3.64 eV (3.4 along a, 4.1 along b and 3.4 along c). The plasmon is given for light polarised along b, where the crystal conducts best. That polarisation's ε₁ first rises through zero at 0.74 eV, but with an ε₂ of 49 that is too damped to count as a plasmon. That polarisation has no plasmon up to 24 eV.", "For light polarised along b, the ε₂ of the transitions between bands is already over 1 at 0.3 eV, the lowest energy that is looked at, so no onset is given.", "At 633 nm, depending on the polarisation, it reflects 64% along a, 58% along b and 66% along c, a contrast of 8 points.", "The absorption of a small sphere of it in water has no strong, clear peak between 0.5 and 5 eV, but rises to 66 μm² per μm³ by 5 eV. The sphere's plasmon needs ε₁ near −3.5 and a small ε₂.", "From 6.04 eV to 7.48 eV, ε₁ is negative for one polarisation and positive for another, and that is the widest of several such stretches. But to count as hyperbolic it has to be larger in size than ε₂ in both, and no such range is 0.05 eV wide. Within that stretch it comes nearest at 6.88 eV, where ε is 0.59 + 4.9i along a, −0.56 + 4.4i along b and −0.69 + 5.3i along c.", "The remaining notes are on the crystal's structure and ground state.", "Another structure of this formula, one from Alexandria in space group C2/m, lies 63 meV per atom below the crystal."]}, "run_times": {"this_property": ["r²SCAN single point with independent-particle optics (11 atoms, 432 k-points, 187 bands, k·p interpolation between the k-points): 8.6 min on 4 vCPUs (Intel Xeon)."]}}